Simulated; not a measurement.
{"formula": "Hf6Co7Ga16", "space_group": "Fm-3m", "property": "relaxed structure and formation energy", "method": {"name": "r²SCAN", "program": "dft", "known_error": "On magnetic metals in our tests, it missed measured formation enthalpies by 0.08 eV per atom and volumes by 2% on average. Its competing phases and elements may have used any of our builds. Put on one zero, their energies agreed within 0.13 meV per atom in nine of ten, but about one magnetic run in fifty ended in another state."}, "notes": ["A learned potential took the relaxation's first steps, and DFT finished it. No distortion of lower symmetry was looked for, except any that an order of spins or orbitals brings, so the crystal may be unstable against one.", "The values with spin–orbit coupling rest on a further run, with no atom moved and the spins started along c. All the others leave it out.", "The hull is built from a list of measured and predicted phases of these elements, in the same method. Most of those were relaxed by a learned potential and then loosely by DFT, which in a few left the potential's cell as it was.", "In our tests the cohesive energies of 22 transition metals missed by 0.4 eV per atom on average, and a compound carries its elements' errors in proportion.", "The states at the Fermi level are averaged over about 0.1 eV.", "A label such as Co1 counts that element's sites, in the structure's order.", "The formation energy is relative to hcp Hf, ferromagnetic fcc Co (lower in r²SCAN than its usual form) and α-Ga.", "Our list of phases has no other structure of this formula, so none was compared.", "r²SCAN puts the magnetic metals Cr, Fe and Co too low in energy beside many of their compounds, so one that has been made can seem unstable, most of all where that element is among its competing phases. In our tests, the formation energies of CoSb, Co₂P, Zr₂Co, HfCo₂, FeGe, FeSi and Cr₃Si lay about 0.1 to 0.2 eV per atom above measured ones, but those of Pt's alloys with Cr or Fe (CrPt₃, FePt, FePt₃ and Fe₃Pt) lay about as far below.", "r²SCAN can give a metal moments that are too large, or that the real one lacks, and can choose the wrong order."], "values": {"formation_energy_eV_per_atom": -0.369, "energy_above_hull_meV_per_atom": 60, "cohesive_energy_eV_per_atom": 4.39, "band_gap_eV": 0.0, "states_at_fermi_level_per_eV_per_atom": 0.6, "unenhanced_sommerfeld_coefficient_mJ_per_K2_per_mol_of_atoms": 1.42, "density_g_per_cm3": 10.19, "volume_Å3_per_atom": 14.6, "magnetic_order": "ferrimagnetic", "kind_of_order_is_decided_in_this_method": true, "net_moment_μB_per_formula_unit": 4.21, "formation_energy_with_spin_orbit_eV_per_atom": -0.369, "band_gap_with_spin_orbit_eV": 0.0, "states_at_fermi_level_with_spin_orbit_per_eV_per_atom": 0.61, "dimensions_of_bonding": 3, "is_polar": false, "nearest_neighbours_Å": {"Co–Ga": 2.44, "Hf–Ga": 2.73}, "neighbours": {"Hf": "8 Ga (4 at 2.73 and 4 at 2.96 Å), 4 Co at 3.04 Å and 4 Hf at 3.35 Å", "Co1": "8 Ga at 2.50 Å [cube]", "Co2": "8 Ga (4 at 2.44 and 4 at 2.61 Å) and 4 Hf at 3.04 Å [icosahedron]", "Ga1": "4 Co (1 at 2.50 and 3 at 2.61 Å), 6 Ga (3 at 2.69 and 3 at 2.89 Å) and 3 Hf at 2.96 Å", "Ga2": "3 Co at 2.44 Å, 6 Ga (3 at 2.69 and 3 at 3.04 Å) and 3 Hf at 2.73 Å [icosahedron]"}, "lowest_mixture_of_other_formulas": [{"formula": "HfCoGa2", "space_group": "I4mm", "share_of_atoms": 0.736, "formation_energy_eV_per_atom": -0.478, "structure_is_from": "the Materials Project"}, {"formula": "HfCoGa5", "space_group": "P4/mmm", "share_of_atoms": 0.161, "formation_energy_eV_per_atom": -0.345, "structure_is_from": "the Materials Project"}, {"formula": "CoGa2", "space_group": "P4/mmm", "share_of_atoms": 0.103, "formation_energy_eV_per_atom": -0.204, "structure_is_by_analogy": true}], "energy_above_that_mixture_meV_per_atom": 60}, "structure": {"cell": {"a": 11.92}, "sites": [["Hf", "24e", 0.3011, 0, 0], ["Co", "4a", 0, 0, 0], ["Co", "24d", 0, 0.25, 0.25], ["Ga", "32f", 0.1211, 0.1211, 0.1211], ["Ga", "32f", 0.3402, 0.3402, 0.3402]], "relaxed_in": "r²SCAN", "before_relaxation": {"source": "a calculated one from the Materials Project", "space_group": "Fm-3m", "cell": {"a": 12.013}, "sites": [["Hf", "24e", 0.3049, 0, 0], ["Co", "4a", 0, 0, 0], ["Co", "24d", 0, 0.25, 0.25], ["Ga", "32f", 0.1206, 0.1206, 0.1206], ["Ga", "32f", 0.34, 0.34, 0.34]]}}, "notes_on_the_results": {"notes": ["The relaxed crystal is itself among the listed phases, one from the Materials Project, and the Materials Project or the COD lists a sample in its space group."]}, "run_times": {"relaxation_and_ground_state": ["The learned potential PET-OMat, first guess at the structure, which DFT may not use (29 atoms): 17 s on 4 vCPUs (Intel Xeon).", "r²SCAN single point (29 atoms, 3×3×3 k-mesh, spin-polarised): 89 s on 4 vCPUs (AMD EPYC).", "r²SCAN single point (29 atoms, 5×5×5 k-mesh, spin-polarised, light settings): 40 s on 16 vCPUs (AMD EPYC).", "r²SCAN relaxation, 2 runs (spin-polarised): 51 s (29 atoms, 5×5×5 k-mesh, 6 steps) and 3.5 min (58 atoms, 49 k-points, 8 steps) on 16 vCPUs (AMD EPYC).", "r²SCAN single point (29 atoms, 5×5×5 k-mesh, light settings): 20 s on 4 vCPUs (AMD EPYC).", "r²SCAN single point, 16 runs (spin-polarised): from 17 s (29 atoms, 5×5×5 k-mesh, light settings) to 5.1 min (58 atoms, 64 k-points, light settings) on 16 vCPUs (AMD EPYC), summing to 24 min.", "r²SCAN single point with band energies (29 atoms, 6×6×6 k-mesh, bands at 29 k-points, spin-polarised): 45 s on 16 vCPUs (AMD EPYC).", "r²SCAN single point with density of states (29 atoms, 4×4×4 k-mesh, 8×8×8 k-mesh for the density of states, spin-polarised): 31 s on 16 vCPUs (AMD EPYC).", "r²SCAN+SOC single point with density of states (29 atoms, 4×4×4 k-mesh, 8×8×8 k-mesh for the density of states): 3.5 min on 16 vCPUs (AMD EPYC).", "Together these used 9.2 vCPU-hours."]}}